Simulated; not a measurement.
{"formula": "Y4N2Te3", "space_group": "P2_1/c", "property": "refractive index and optical absorption", "method": {"name": "r²SCAN+rVV10 by independent particles, moved to HSE06's gap, without excitons, local fields, phonons or spin–orbit coupling", "program": "dft", "known_error": "In our tests on 54 crystals with direct gaps over 1.2 eV, it missed the refractive index measured below the gap by 3% on average, while Abbe numbers were about a quarter too high, and absorption near the edge was often only half the measured."}, "notes": ["If p, d or f levels of Te form a band edge, spin–orbit coupling mixes them, which can brighten a weak or forbidden transition, though not one that parity forbids, and can shrink the spread between polarisations.", "The onsets share the error of HSE06's gap. In our tests on 150 semiconductors to which it gave 1 to 4 eV, HSE06 missed the measured gap by 0.3 eV on average, and was up to about 1 eV too narrow in ionic ones.", "Coordinates of k are in the reciprocal axes of the conventional cell.", "The remaining notes are on the crystal's structure and ground state.", "The gap in r²SCAN+rVV10 is typically 20 to 30% too narrow, by our tests."], "caution": "Some of these results are doubtful; see the notes after them.", "values": {"refractive_index_at_long_wavelengths": 2.7, "electronic_permittivity": 7.3, "refractive_index_at_589_nm": 2.97, "refractive_index_at_589_nm_by_polarisation": {"at 3° from a": 2.84, "nearly perpendicular to the ab plane": 3.03, "along b": 3.04}, "birefringence_at_long_wavelengths": 0.13, "birefringence_at_589_nm": 0.207, "abbe_number": null, "onset_of_direct_absorption_at_1_per_μm_eV": 2.65, "onset_above_band_gap_eV": 0.35, "onset_of_direct_absorption_at_10_per_μm_eV": 3.05, "direct_absorption_at_589_nm_per_μm": 0, "efficiency_of_an_ideal_solar_cell_0.5_μm_thick_by_direct_absorption_percent": 9.2}, "structure": {"cell": {"a": 7.21, "b": 11.697, "c": 13.016, "beta": 122.13}, "sites": [["Y", "4e", 0.0608, 0.1586, 0.3876], ["Y", "4e", 0.1348, 0.105, 0.1653], ["Y", "4e", 0.2263, 0.6389, 0.8595], ["Y", "4e", 0.2952, 0.0834, 0.814], ["N", "4e", 0.0195, 0.0122, 0.2698], ["N", "4e", 0.0853, 0.2392, 0.7457], ["Te", "4e", 0.2218, 0.6519, 0.6018], ["Te", "4e", 0.3539, 0.5182, 0.103], ["Te", "4e", 0.4445, 0.1632, 0.0716]], "relaxed_in": "r²SCAN+rVV10", "starting_structure": "a guess, made by putting other elements into another crystal's structure, and relaxing or resizing it with learned potentials"}, "ground_state": {"method": "r²SCAN+rVV10", "program": "dft", "energy_above_hull_meV_per_atom": 1, "magnetic_order": "none"}, "notes_on_the_results": {"notes": ["Every transition is moved up by 0.41 eV, which makes the least direct gap 2.41 eV, as in HSE06. The band gap in HSE06 is 2.30 eV, and without phonons nothing is absorbed between the two.", "The transition across r²SCAN+rVV10's least direct gap, at a point near k = (0.31, 0, −0.2), is forbidden or nearly so: its Kane energy 2|p|²/m is under 0.01 eV. The first transition at that point whose mean Kane energy is 1 eV or more lies 1.12 eV higher.", "Some polarisation reaches 1 per μm at 2.61 eV, and at 2.79 eV all of them do, a spread of 0.18 eV. The first polarisation lies nearly perpendicular to the ab plane and the last at 7° from a, 80° apart.", "Up to 9 eV, the mean ε₂, smoothed by 0.1 eV, has a peak of 11 at 4.5 eV.", "The mean index rises by 0.3047 from 656 to 486 nm, for an Abbe number of 6.5, which doesn't count, since the crystal absorbs at or near those wavelengths.", "Sunlight (AM1.5G) offers 8.9 mA/cm² above the band gap of 2.30 eV, of which a film 500 nm thick on a mirror, with no reflection at its front, absorbs 5.0 by direct transitions. With only the radiative loss of a perfect absorber with that gap, a film's efficiency would be 9.2%.", "Spin–orbit coupling, which is left out, narrows the least direct gap by 0.09 eV, and may move the onsets by as much."]}, "run_times": {"this_property": ["HSE06 single point with band energies (36 atoms, 6 k-points, bands at 8 k-points): 45 s on 32 vCPUs (AMD EPYC).", "r²SCAN+rVV10 single point with independent-particle optics (36 atoms, 24 k-points, 451 bands, k·p interpolation between the k-points): 1.9 min on 16 vCPUs (AMD EPYC).", "r²SCAN+rVV10 single point with independent-particle optics (36 atoms, 24 k-points, 1 k-point for the optics, 143 empty bands): 54 s on 16 vCPUs (AMD EPYC).", "Together these used 69 vCPU-minutes."]}}